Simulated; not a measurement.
{"material": "Rh₃Se₈ on 6H-SiC(0001)", "family": "contacts to silicon carbide", "design": {"semiconductor": "6H-SiC", "face": "(0001)", "contact": "Rh3Se8"}, "name": "Rh₃Se₈ on 6H-SiC(0001)", "semiconductor": "6H-SiC", "semiconductor_face": "(0001)", "contact": "Rh3Se8", "contact_structure": "relaxed from COD 9008145", "contact_space_group": "R-3", "spin": "none, so any magnetic order is left out", "terminating_element": null, "segregated_element": null, "method": "Periodic cells of alternating semiconductor and contact, each with two interfaces and its own orientation of the contact, which takes the strain. The learned potential PET-MAD chose each cell's endings and arrangement. Our DFT code then relaxed all but the semiconductor's middle in r²SCAN (PAW, 480 eV). That build's own runs of the bulk crystals set its energies and levels against tables of the crystals' lattices, energies of formation and HSE06 band edges. Those tables and the comparison with measurements were made beforehand, with older builds of our DFT code. The potential searched cell 1 twice, on slabs with 6 and with 12 Å of the contact, and the first structure was kept unless the second was over 0.02 J/m² lower by that potential. A barrier joins r²SCAN's Fermi level to the bulk's HSE06 band edges through the electrostatic potential in that middle, with spin–orbit coupling in the valence edge. It is the named face's, and the interface energy is the mean of that face's and the opposite one's. The interface energy is against the bulk semiconductor and the strained contact, whose strain energy is the learned potential's, at the chemical potentials given, which are in the middle of any range that is left free, and against the pure element for any added atoms. That with no reservoir has each cell at the potentials that favour it least, of those that the two crystals allow. A relaxation has settled once its forces are under 0.12 eV/Å and the next step promises under 0.03 eV, or once they are under 0.35 eV/Å and two steps have gained under 0.03 eV.", "check_against_measurements": {"summary": "This method failed its comparison with measurements on such contacts. Against 8 published barriers of cleanly laid or reacted contacts on bare 6H-SiC, it was 0.39 eV off (root mean square), and 0.18 eV too high on average. Seven more, on oxygen-covered 3C-SiC, were 0.71 eV too low. Over all 15, the difference between two contacts was 0.51 eV off, which is worse than the 0.41 eV of predicting none, and had the right sign in only 12 of 23 pairs that differ by 0.2 eV or more. Most compounds, and interface energies, are unchecked. The calculated gaps are 0.11 to 0.14 eV under the measured ones in Hara's thesis (Kyoto University). So these values are this method's, and aren't known to be a real contact's.", "properties": {}}, "notes": ["on this polar face the barrier is rough, as the potential's slope in the semiconductor's middle is followed in a straight line to the face", "every interface is clean and at 0 K; the search lets the outer 3 to 4 Å of each crystal mix, which for a reactive metal can take up most or all of the contact, as that may be only 11 Å thick", "the search is short and can miss the lowest arrangement, and the barriers have no image lowering or band bending", "the k-mesh is shifted to leave out the zone's centre, so states at a band's very edge aren't sampled; a negative barrier means that the Fermi level lies in the band, and its size is rough", "VASP supplied the band edges' small steps from the k-mesh to the true extrema, and the spin–orbit shift", "the search could add or remove outer atoms, so the element that meets the contact needn't be the one that usually ends this face"], "electron_barrier_eV": 0.42, "hole_barrier_eV": 2.49, "hse06_band_gap_eV": 2.91, "interface_energy_J_per_m2": 1.31, "interface_energy_with_no_reservoir_J_per_m2": 1.84, "values_are": "means over the cells", "cells_without_a_result": 0, "barrier_standard_error_eV": 0.27, "barrier_standard_error_is": "from these cells' scatter", "chemical_potentials_against_the_elements_eV": {"Si": -0.36, "C": -0.36, "Rh": -0.84, "Se": -0.31}, "cells": [{"contact_face": "(02-21)", "contact_strains_percent": [-3.4, -5.0], "area_angstrom2": 57.4, "formula": "C63Rh11Se28Si70", "electron_barrier_eV": 0.19, "hole_barrier_eV": 2.72, "interface_energy_J_per_m2": 1.16, "rough_electron_barrier_at_the_opposite_face_eV": 1.3, "k_mesh": [4, 4, 1], "largest_force_eV_per_angstrom": 0.057, "relaxation_settled": true, "thickest_mixed_layer_angstrom": 0.0, "contact_atoms": 39, "contact_atoms_over_3.6_angstrom_from_the_semiconductors": 27, "structure_from_the_learned_potential": {"lattice_angstrom": [[-1.538, 7.993, 0.0], [-6.153, -5.329, 0.0], [2.93, 0.174, 38.664]], "species": ["Se", "Se", "Se", "Se", "Se", "Se", "Se", "Rh", "Rh", "Rh", "Se", "Si", "Si", "Si", "Si", "Si", "Si", "Si", "C", "C", "C", "C", "C", "C", "C", "Si", "Si", "Si", "Si", "Si", "Si", "Si", "C", "C", "C", "C", "C", "C", "C", "Si", "Si", "Si", "Si", "Si", "Si", "Si", "C", "C", "C", "C", "C", "C", "C", "Si", "Si", "Si", "Si", "Si", "Si", "Si", "C", "C", "C", "C", "C", "C", "C", "Si", "Si", "Si", "Si", "Si", "Si", "Si", "C", "C", "C", "C", "C", "C", "C", "Si", "Si", "Si", "Si", "Si", "Si", "Si", "C", "C", "C", "C", "C", "C", "C", "Si", "Si", "Si", "Si", "Si", "Si", "Si", "C", "C", "C", "C", "C", "C", "C", "Si", "Si", "Si", "Si", "Si", "Si", "Si", "C", "C", "C", "C", "C", "C", "C", "Si", "Si", "Si", "Si", "Si", "Si", "Si", "C", "C", "C", "C", "C", "C", "C", "Si", "Si", "Si", "Si", "Si", "Si", "Si", "Se", "Se", "Rh", "Se", "Se", "Se", "Rh", "Se", "Se", "Se", "Se", "Se", "Se", "Se", "Rh", "Rh", "Rh", "Se", "Se", "Se", "Se", "Se", "Se", "Se", "Se", "Rh", "Rh", "Rh"], "cartesian_positions_angstrom": [[-6.442, -3.402, -16.964], [-4.398, -1.021, -16.076], [-6.754, 1.456, -16.011], [-3.438, 2.318, -15.936], [-1.463, 4.591, -15.522], [-4.919, 4.021, -15.308], [-2.187, -0.578, -15.237], [-3.208, 5.292, -13.795], [-2.905, 1.408, -13.667], [-6.428, 0.252, -13.59], [-6.015, -3.604, -13.443], [-3.285, 3.404, -12.433], [-4.75, 1.206, -12.348], [-5.672, -1.494, -12.317], [-1.872, 6.429, -12.233], [-3.329, -2.126, -12.206], [-1.477, 0.537, -12.156], [-5.771, 3.585, -12.105], [-3.085, 3.531, -10.488], [-6.119, -1.76, -10.458], [-4.628, 0.913, -10.44], [-1.579, 6.214, -10.374], [-3.057, -1.782, -10.348], [-1.524, 0.888, -10.327], [-6.163, 3.544, -10.295], [-1.54, 4.426, -9.842], [-3.085, 1.779, -9.79], [-4.599, -0.867, -9.772], [-6.146, -3.528, -9.763], [-6.175, 1.758, -9.748], [-4.593, 4.434, -9.728], [-1.542, -0.895, -9.698], [-1.542, 4.429, -7.92], [-3.084, 1.779, -7.891], [-4.615, -0.878, -7.882], [-6.151, -3.537, -7.874], [-6.162, 1.765, -7.865], [-4.602, 4.434, -7.851], [-1.542, -0.889, -7.834], [-1.545, 2.666, -7.249], [-6.163, -0.01, -7.246], [-4.61, -2.658, -7.238], [-4.619, 2.655, -7.232], [-3.082, 0.007, -7.231], [-3.066, 5.32, -7.23], [-6.153, -5.321, -7.229], [-4.614, -2.661, -5.347], [-6.159, -0.005, -5.352], [-3.08, 0.003, -5.343], [-4.617, 2.661, -5.343], [0.0, 0.004, -5.342], [-1.542, 2.665, -5.353], [-3.072, 5.326, -5.342], [-6.154, -3.549, -4.72], [-1.539, 4.438, -4.716], [-4.618, -0.886, -4.719], [-6.155, 1.774, -4.719], [-1.538, -0.887, -4.72], [-3.078, 1.777, -4.717], [-4.615, 4.44, -4.72], [-6.153, -3.553, -2.831], [-1.538, 4.441, -2.831], [-4.615, -0.888, -2.831], [-6.153, 1.776, -2.831], [-1.538, -0.888, -2.831], [-3.077, 1.776, -2.831], [-4.615, 4.441, -2.831], [-1.538, 0.888, -2.204], [-3.077, 3.553, -2.204], [-6.153, -1.776, -2.204], [-1.538, 6.217, -2.204], [-3.077, -1.776, -2.204], [-4.615, 0.888, -2.204], [-6.153, 3.553, -2.204], [-1.538, 0.888, -0.317], [-3.077, 3.553, -0.317], [-6.153, -1.776, -0.317], [-1.538, 6.217, -0.317], [-3.077, -1.776, -0.317], [-4.615, 0.888, -0.317], [-6.153, 3.553, -0.317], [-4.615, -2.664, 0.314], [-6.153, 0.0, 0.314], [-3.077, 0.0, 0.314], [-4.615, 2.664, 0.314], [0.0, 0.0, 0.314], [-1.538, 2.664, 0.314], [-3.077, 5.329, 0.314], [-4.615, -2.664, 2.206], [-6.153, 0.0, 2.206], [-3.077, 0.0, 2.206], [-4.615, 2.664, 2.206], [0.0, 0.0, 2.206], [-1.538, 2.664, 2.206], [-3.077, 5.329, 2.206], [-1.538, 0.888, 2.831], [-3.077, 3.553, 2.831], [-6.153, -1.776, 2.831], [-1.538, 6.217, 2.831], [-3.077, -1.776, 2.831], [-4.615, 0.888, 2.831], [-6.153, 3.553, 2.831], [-1.542, 0.892, 4.724], [-3.08, 3.554, 4.73], [-6.152, -1.774, 4.721], [-1.533, 6.226, 4.723], [-3.079, -1.781, 4.73], [-4.615, 0.884, 4.728], [-6.153, 3.552, 4.723], [-6.151, -3.55, 5.332], [-1.536, 4.449, 5.33], [-4.616, -0.893, 5.351], [-6.143, 1.78, 5.348], [-1.54, -0.886, 5.335], [-3.083, 1.776, 5.346], [-4.622, 4.435, 5.354], [-1.538, 4.456, 7.22], [-1.538, -0.889, 7.224], [-6.154, -3.549, 7.225], [-3.082, 1.772, 7.254], [-6.133, 1.784, 7.26], [-4.619, -0.897, 7.267], [-4.632, 4.434, 7.272], [-1.538, 2.677, 7.81], [-7.69, 2.666, 7.83], [-3.085, 5.33, 7.835], [-6.157, 0.009, 7.859], [-3.068, -0.011, 7.864], [-4.636, -2.674, 7.89], [-4.596, 2.666, 7.914], [-1.533, 2.693, 9.682], [-7.68, 2.662, 9.703], [-3.088, 5.314, 9.713], [-3.052, -0.042, 9.778], [-6.169, 0.024, 9.787], [-4.672, -2.678, 9.867], [-4.559, 2.669, 9.929], [-1.56, 4.448, 10.331], [-6.262, -3.604, 10.362], [-4.642, -0.858, 10.375], [-2.949, 1.717, 10.398], [-6.165, 1.803, 10.397], [-1.473, -0.936, 10.4], [-4.608, 4.514, 10.434], [-1.455, 1.286, 12.361], [-1.9, 4.375, 12.62], [-2.595, 6.783, 12.624], [-4.465, -0.559, 12.664], [-6.364, 2.182, 12.64], [-3.045, -2.635, 12.74], [-6.332, 0.139, 14.148], [-2.091, 6.337, 15.441], [-4.775, 1.594, 15.466], [-6.038, -1.83, 15.55], [-6.228, 3.39, 15.961], [-2.946, 4.207, 16.18], [-3.802, -1.328, 16.277], [-1.793, 1.131, 16.981], [-4.902, 4.698, 17.63], [-4.124, 0.678, 17.684], [-1.098, 3.389, 17.663], [-6.523, 0.327, 18.219], [-4.518, 2.705, 19.009], [-5.317, -2.7, 19.002], [-3.405, 6.102, 19.017], [-3.379, -0.272, 19.82], [-6.092, -4.794, 19.818], [-2.302, 3.125, 19.841], [-6.443, 0.212, 20.636], [-1.871, 1.128, 21.195], [-2.675, 5.149, 21.176], [-5.73, 2.497, 21.218]]}, "structure_relaxed_in_r2scan": {"lattice_angstrom": [[-1.538, 7.993, 0.0], [-6.153, -5.329, 0.0], [2.918, 0.172, 38.708]], "species": ["Se", "Se", "Se", "Se", "Se", "Se", "Se", "Rh", "Rh", "Rh", "Se", "Si", "Si", "Si", "Si", "Si", "Si", "Si", "C", "C", "C", "C", "C", "C", "C", "Si", "Si", "Si", "Si", "Si", "Si", "Si", "C", "C", "C", "C", "C", "C", "C", "Si", "Si", "Si", "Si", "Si", "Si", "Si", "C", "C", "C", "C", "C", "C", "C", "Si", "Si", "Si", "Si", "Si", "Si", "Si", "C", "C", "C", "C", "C", "C", "C", "Si", "Si", "Si", "Si", "Si", "Si", "Si", "C", "C", "C", "C", "C", "C", "C", "Si", "Si", "Si", "Si", "Si", "Si", "Si", "C", "C", "C", "C", "C", "C", "C", "Si", "Si", "Si", "Si", "Si", "Si", "Si", "C", "C", "C", "C", "C", "C", "C", "Si", "Si", "Si", "Si", "Si", "Si", "Si", "C", "C", "C", "C", "C", "C", "C", "Si", "Si", "Si", "Si", "Si", "Si", "Si", "C", "C", "C", "C", "C", "C", "C", "Si", "Si", "Si", "Si", "Si", "Si", "Si", "Se", "Se", "Rh", "Se", "Se", "Se", "Rh", "Se", "Se", "Se", "Se", "Se", "Se", "Se", "Rh", "Rh", "Rh", "Se", "Se", "Se", "Se", "Se", "Se", "Se", "Se", "Rh", "Rh", "Rh"], "cartesian_positions_angstrom": [[-6.42, -3.391, -16.977], [-4.357, -1.008, -16.113], [-6.726, 1.448, -16.052], [-3.429, 2.337, -15.962], [-1.43, 4.577, -15.502], [-4.922, 4.045, -15.345], [-2.139, -0.559, -15.276], [-3.193, 5.305, -13.811], [-2.903, 1.42, -13.676], [-6.423, 0.256, -13.573], [-6.005, -3.611, -13.426], [-3.279, 3.408, -12.426], [-4.738, 1.204, -12.343], [-5.672, -1.494, -12.314], [-1.889, 6.419, -12.222], [-3.31, -2.118, -12.224], [-1.497, 0.561, -12.154], [-5.758, 3.593, -12.11], [-3.088, 3.537, -10.471], [-6.121, -1.757, -10.455], [-4.625, 0.918, -10.428], [-1.585, 6.22, -10.366], [-3.067, -1.785, -10.345], [-1.529, 0.888, -10.32], [-6.161, 3.542, -10.299], [-1.542, 4.431, -9.844], [-3.085, 1.786, -9.784], [-4.603, -0.867, -9.774], [-6.145, -3.53, -9.772], [-6.176, 1.759, -9.751], [-4.6, 4.436, -9.726], [-1.549, -0.894, -9.7], [-1.542, 4.427, -7.914], [-3.084, 1.779, -7.881], [-4.616, -0.878, -7.878], [-6.152, -3.539, -7.875], [-6.163, 1.764, -7.862], [-4.604, 4.432, -7.848], [-1.546, -0.89, -7.832], [-1.543, 2.666, -7.252], [-6.165, -0.01, -7.251], [-4.612, -2.659, -7.246], [-4.619, 2.654, -7.236], [-3.084, 0.007, -7.235], [-3.067, 5.319, -7.235], [-6.155, -5.323, -7.238], [-4.613, -2.662, -5.347], [-6.159, -0.006, -5.349], [-3.081, 0.002, -5.34], [-4.618, 2.66, -5.34], [0.001, 0.004, -5.342], [-1.541, 2.664, -5.349], [-3.071, 5.325, -5.34], [-6.154, -3.55, -4.724], [-1.539, 4.437, -4.72], [-4.618, -0.888, -4.723], [-6.156, 1.773, -4.724], [-1.539, -0.888, -4.724], [-3.078, 1.777, -4.722], [-4.614, 4.439, -4.724], [-6.153, -3.553, -2.831], [-1.538, 4.441, -2.831], [-4.615, -0.888, -2.831], [-6.153, 1.776, -2.831], [-1.538, -0.888, -2.831], [-3.077, 1.776, -2.831], [-4.615, 4.441, -2.831], [-1.538, 0.888, -2.204], [-3.077, 3.553, -2.204], [-6.153, -1.776, -2.204], [-1.538, 6.217, -2.204], [-3.077, -1.776, -2.204], [-4.615, 0.888, -2.204], [-6.153, 3.553, -2.204], [-1.538, 0.888, -0.317], [-3.077, 3.553, -0.317], [-6.153, -1.776, -0.317], [-1.538, 6.217, -0.317], [-3.077, -1.776, -0.317], [-4.615, 0.888, -0.317], [-6.153, 3.553, -0.317], [-4.615, -2.664, 0.314], [-6.153, 0.0, 0.314], [-3.077, 0.0, 0.314], [-4.615, 2.664, 0.314], [0.0, 0.0, 0.314], [-1.538, 2.664, 0.314], [-3.077, 5.329, 0.314], [-4.615, -2.664, 2.206], [-6.153, 0.0, 2.206], [-3.077, 0.0, 2.206], [-4.615, 2.664, 2.206], [0.0, 0.0, 2.206], [-1.538, 2.664, 2.206], [-3.077, 5.329, 2.206], [-1.538, 0.888, 2.831], [-3.077, 3.553, 2.831], [-6.153, -1.776, 2.831], [-1.538, 6.217, 2.831], [-3.077, -1.776, 2.831], [-4.615, 0.888, 2.831], [-6.153, 3.553, 2.831], [-1.541, 0.891, 4.723], [-3.08, 3.554, 4.73], [-6.153, -1.775, 4.72], [-1.534, 6.224, 4.722], [-3.079, -1.781, 4.729], [-4.614, 0.882, 4.728], [-6.154, 3.55, 4.723], [-6.152, -3.55, 5.335], [-1.536, 4.448, 5.334], [-4.617, -0.895, 5.355], [-6.144, 1.777, 5.351], [-1.54, -0.887, 5.338], [-3.082, 1.775, 5.348], [-4.624, 4.435, 5.355], [-1.538, 4.453, 7.216], [-1.538, -0.89, 7.219], [-6.155, -3.551, 7.221], [-3.08, 1.771, 7.248], [-6.135, 1.782, 7.255], [-4.619, -0.896, 7.265], [-4.63, 4.434, 7.264], [-1.538, 2.676, 7.821], [-7.691, 2.665, 7.84], [-3.083, 5.33, 7.843], [-6.16, 0.008, 7.872], [-3.066, -0.013, 7.875], [-4.636, -2.677, 7.894], [-4.595, 2.665, 7.918], [-1.538, 2.686, 9.685], [-7.682, 2.66, 9.7], [-3.088, 5.315, 9.708], [-3.057, -0.045, 9.773], [-6.173, 0.019, 9.794], [-4.667, -2.682, 9.856], [-4.568, 2.664, 9.916], [-1.573, 4.438, 10.338], [-6.259, -3.608, 10.371], [-4.637, -0.868, 10.379], [-2.964, 1.714, 10.404], [-6.176, 1.803, 10.412], [-1.471, -0.937, 10.435], [-4.603, 4.503, 10.429], [-1.492, 1.285, 12.381], [-1.915, 4.362, 12.632], [-2.604, 6.779, 12.674], [-4.494, -0.632, 12.664], [-6.382, 2.207, 12.647], [-3.013, -2.673, 12.756], [-6.325, 0.132, 14.165], [-2.064, 6.4, 15.408], [-4.738, 1.559, 15.461], [-6.04, -1.828, 15.564], [-6.186, 3.387, 15.942], [-2.938, 4.226, 16.176], [-3.8, -1.325, 16.292], [-1.841, 1.183, 16.879], [-4.902, 4.695, 17.635], [-4.14, 0.67, 17.687], [-1.09, 3.399, 17.664], [-6.523, 0.335, 18.231], [-4.5, 2.706, 19.014], [-5.31, -2.7, 19.003], [-3.399, 6.116, 19.003], [-3.369, -0.259, 19.822], [-6.08, -4.795, 19.838], [-2.296, 3.135, 19.842], [-6.432, 0.217, 20.644], [-1.856, 1.136, 21.209], [-2.666, 5.175, 21.168], [-5.702, 2.505, 21.228]]}}, {"contact_face": "(0001)", "contact_strains_percent": [-5.0, -5.0], "area_angstrom2": 57.4, "formula": "C63Rh12Se27Si70", "electron_barrier_eV": 0.11, "hole_barrier_eV": 2.8, "interface_energy_J_per_m2": 1.33, "rough_electron_barrier_at_the_opposite_face_eV": 1.06, "k_mesh": [4, 4, 1], "largest_force_eV_per_angstrom": 0.102, "relaxation_settled": true, "thickest_mixed_layer_angstrom": 0.0, "contact_atoms": 39, "contact_atoms_over_3.6_angstrom_from_the_semiconductors": 26, "structure_from_the_learned_potential": {"lattice_angstrom": [[-1.538, 7.993, 0.0], [-6.153, -5.329, 0.0], [-2.271, -5.044, 38.524]], "species": ["Se", "Se", "Se", "Se", "Se", "Se", "Se", "Se", "Rh", "Rh", "Rh", "Rh", "Si", "Si", "Si", "Si", "Si", "Si", "Si", "C", "C", "C", "C", "C", "C", "C", "Si", "Si", "Si", "Si", "Si", "Si", "Si", "C", "C", "C", "C", "C", "C", "C", "Si", "Si", "Si", "Si", "Si", "Si", "Si", "C", "C", "C", "C", "C", "C", "C", "Si", "Si", "Si", "Si", "Si", "Si", "Si", "C", "C", "C", "C", "C", "C", "C", "Si", "Si", "Si", "Si", "Si", "Si", "Si", "C", "C", "C", "C", "C", "C", "C", "Si", "Si", "Si", "Si", "Si", "Si", "Si", "C", "C", "C", "C", "C", "C", "C", "Si", "Si", "Si", "Si", "Si", "Si", "Si", "C", "C", "C", "C", "C", "C", "C", "Si", "Si", "Si", "Si", "Si", "Si", "Si", "C", "C", "C", "C", "C", "C", "C", "Si", "Si", "Si", "Si", "Si", "Si", "Si", "C", "C", "C", "C", "C", "C", "C", "Si", "Si", "Si", "Si", "Si", "Si", "Si", "Se", "Se", "Rh", "Se", "Se", "Rh", "Se", "Se", "Se", "Se", "Se", "Se", "Se", "Rh", "Rh", "Rh", "Se", "Se", "Se", "Se", "Se", "Se", "Se", "Se", "Rh", "Rh", "Rh"], "cartesian_positions_angstrom": [[-6.128, -4.231, -16.948], [-3.302, -2.675, -16.213], [-2.651, 2.567, -16.008], [-1.457, 5.909, -15.927], [-2.702, -0.497, -15.585], [-4.879, 2.263, -15.347], [-6.138, -1.158, -15.297], [-5.876, -4.446, -13.872], [-4.636, 4.483, -13.748], [-1.402, 2.694, -13.702], [-2.755, 6.89, -13.641], [-4.281, -0.564, -13.554], [-2.003, 0.822, -12.415], [-3.186, 3.297, -12.35], [-6.229, -1.296, -12.306], [-2.965, -1.831, -12.238], [-5.838, 3.226, -12.209], [-1.214, 6.134, -12.141], [-4.728, 1.108, -12.115], [-1.595, 0.871, -10.504], [-6.14, -1.745, -10.438], [-3.07, 3.544, -10.439], [-6.136, 3.54, -10.389], [-3.06, -1.792, -10.379], [-1.524, 6.237, -10.301], [-4.638, 0.891, -10.271], [-6.176, -3.545, -9.884], [-1.535, -0.874, -9.768], [-1.534, 4.438, -9.764], [-4.596, 4.428, -9.757], [-4.616, -0.896, -9.746], [-3.08, 1.778, -9.746], [-6.158, 1.782, -9.663], [-6.163, -3.556, -7.944], [-1.545, -0.877, -7.879], [-4.608, 4.435, -7.878], [-1.541, 4.434, -7.876], [-3.068, 1.779, -7.865], [-4.616, -0.899, -7.866], [-6.156, 1.786, -7.811], [-4.623, -2.676, -7.256], [-1.53, 2.661, -7.246], [-3.075, 5.334, -7.241], [-0.011, 0.014, -7.236], [-3.08, -0.001, -7.231], [-6.156, -0.007, -7.224], [-4.606, 2.666, -7.216], [-4.619, -2.672, -5.358], [-6.156, -0.003, -5.339], [-3.08, -0.001, -5.343], [-4.61, 2.666, -5.334], [-0.006, 0.007, -5.345], [-1.534, 2.662, -5.351], [-3.077, 5.332, -5.349], [-6.154, -3.551, -4.716], [-1.54, 4.439, -4.718], [-4.617, -0.893, -4.72], [-6.155, 1.778, -4.719], [-1.54, -0.886, -4.717], [-3.073, 1.776, -4.716], [-4.615, 4.443, -4.718], [-6.153, -3.553, -2.831], [-1.538, 4.441, -2.831], [-4.615, -0.888, -2.831], [-6.153, 1.776, -2.831], [-1.538, -0.888, -2.831], [-3.077, 1.776, -2.831], [-4.615, 4.441, -2.831], [-1.538, 0.888, -2.204], [-3.077, 3.553, -2.204], [-6.153, -1.776, -2.204], [-1.538, 6.217, -2.204], [-3.077, -1.776, -2.204], [-4.615, 0.888, -2.204], [-6.153, 3.553, -2.204], [-1.538, 0.888, -0.317], [-3.077, 3.553, -0.317], [-6.153, -1.776, -0.317], [-1.538, 6.217, -0.317], [-3.077, -1.776, -0.317], [-4.615, 0.888, -0.317], [-6.153, 3.553, -0.317], [-4.615, -2.664, 0.314], [-6.153, 0.0, 0.314], [-3.077, 0.0, 0.314], [-4.615, 2.664, 0.314], [0.0, 0.0, 0.314], [-1.538, 2.664, 0.314], [-3.077, 5.329, 0.314], [-4.615, -2.664, 2.206], [-6.153, 0.0, 2.206], [-3.077, 0.0, 2.206], [-4.615, 2.664, 2.206], [0.0, 0.0, 2.206], [-1.538, 2.664, 2.206], [-3.077, 5.329, 2.206], [-1.538, 0.888, 2.831], [-3.077, 3.553, 2.831], [-6.153, -1.776, 2.831], [-1.538, 6.217, 2.831], [-3.077, -1.776, 2.831], [-4.615, 0.888, 2.831], [-6.153, 3.553, 2.831], [-1.528, 0.883, 4.72], [-3.078, 3.558, 4.731], [-6.161, -1.771, 4.733], [-1.542, 6.215, 4.721], [-3.085, -1.77, 4.728], [-4.61, 0.881, 4.719], [-6.149, 3.554, 4.727], [-6.148, -3.548, 5.342], [-1.546, 4.45, 5.361], [-4.625, -0.89, 5.36], [-6.15, 1.766, 5.323], [-1.542, -0.894, 5.344], [-3.066, 1.77, 5.323], [-4.617, 4.456, 5.35], [-3.058, 1.764, 7.197], [-6.142, 1.758, 7.205], [-6.147, -3.546, 7.244], [-1.54, -0.896, 7.251], [-4.624, 4.466, 7.262], [-4.633, -0.892, 7.283], [-1.55, 4.457, 7.285], [-4.596, 2.661, 7.766], [-7.67, 2.655, 7.8], [-1.542, 2.666, 7.845], [-3.081, -0.001, 7.854], [-6.161, 0.01, 7.909], [-4.631, -2.662, 7.916], [-3.092, 5.338, 7.919], [-4.575, 2.661, 9.595], [-7.648, 2.637, 9.668], [-1.552, 2.673, 9.734], [-3.086, -0.002, 9.75], [-6.162, 0.03, 9.897], [-4.666, -2.677, 9.927], [-3.112, 5.343, 9.942], [-6.072, 1.874, 10.327], [-6.259, -3.63, 10.353], [-3.096, 1.789, 10.36], [-1.515, -0.791, 10.366], [-4.671, 4.337, 10.404], [-1.548, 4.41, 10.469], [-4.605, -0.849, 10.499], [-1.036, 0.579, 12.312], [-5.311, 3.063, 12.37], [-3.141, 1.785, 12.628], [-1.92, 4.06, 12.73], [-4.313, -0.494, 12.766], [-6.312, -0.905, 14.526], [-1.202, 6.635, 15.004], [-2.341, 1.24, 15.248], [-4.879, -2.887, 15.339], [-1.815, 3.41, 16.048], [-4.229, 6.061, 15.777], [-5.504, 2.546, 15.756], [-5.322, -0.363, 16.791], [-2.996, 0.026, 17.392], [-6.827, 1.404, 17.513], [-6.062, -2.566, 17.535], [-0.693, 0.508, 17.946], [-5.591, 4.766, 18.771], [-3.442, 2.052, 18.794], [-2.214, 5.297, 18.815], [-3.431, -1.116, 19.565], [-5.595, 1.576, 19.61], [-6.878, -1.656, 19.668], [-0.712, 0.498, 20.418], [-6.066, 3.638, 20.87], [-2.251, 2.26, 20.998], [-2.989, 6.246, 20.946]]}, "structure_relaxed_in_r2scan": {"lattice_angstrom": [[-1.538, 7.993, 0.0], [-6.153, -5.329, 0.0], [-2.248, -5.093, 38.48]], "species": ["Se", "Se", "Se", "Se", "Se", "Se", "Se", "Se", "Rh", "Rh", "Rh", "Rh", "Si", "Si", "Si", "Si", "Si", "Si", "Si", "C", "C", "C", "C", "C", "C", "C", "Si", "Si", "Si", "Si", "Si", "Si", "Si", "C", "C", "C", "C", "C", "C", "C", "Si", "Si", "Si", "Si", "Si", "Si", "Si", "C", "C", "C", "C", "C", "C", "C", "Si", "Si", "Si", "Si", "Si", "Si", "Si", "C", "C", "C", "C", "C", "C", "C", "Si", "Si", "Si", "Si", "Si", "Si", "Si", "C", "C", "C", "C", "C", "C", "C", "Si", "Si", "Si", "Si", "Si", "Si", "Si", "C", "C", "C", "C", "C", "C", "C", "Si", "Si", "Si", "Si", "Si", "Si", "Si", "C", "C", "C", "C", "C", "C", "C", "Si", "Si", "Si", "Si", "Si", "Si", "Si", "C", "C", "C", "C", "C", "C", "C", "Si", "Si", "Si", "Si", "Si", "Si", "Si", "C", "C", "C", "C", "C", "C", "C", "Si", "Si", "Si", "Si", "Si", "Si", "Si", "Se", "Se", "Rh", "Se", "Se", "Rh", "Se", "Se", "Se", "Se", "Se", "Se", "Se", "Rh", "Rh", "Rh", "Se", "Se", "Se", "Se", "Se", "Se", "Se", "Se", "Rh", "Rh", "Rh"], "cartesian_positions_angstrom": [[-6.174, -4.199, -16.935], [-3.337, -2.593, -16.169], [-2.714, 2.584, -16.047], [-1.527, 5.934, -15.94], [-2.721, -0.406, -15.557], [-4.945, 2.307, -15.354], [-6.224, -1.144, -15.335], [-5.823, -4.462, -13.874], [-4.575, 4.502, -13.756], [-1.435, 2.656, -13.706], [-2.728, 6.919, -13.637], [-4.399, -0.596, -13.567], [-1.905, 0.812, -12.378], [-3.172, 3.31, -12.341], [-6.27, -1.35, -12.303], [-3.005, -1.776, -12.257], [-5.779, 3.245, -12.217], [-1.239, 6.088, -12.139], [-4.752, 1.092, -12.14], [-1.585, 0.87, -10.473], [-6.144, -1.749, -10.423], [-3.07, 3.542, -10.42], [-6.129, 3.537, -10.393], [-3.063, -1.786, -10.386], [-1.524, 6.23, -10.297], [-4.636, 0.892, -10.279], [-6.164, -3.547, -9.879], [-1.536, -0.882, -9.77], [-1.532, 4.433, -9.758], [-4.594, 4.434, -9.765], [-4.615, -0.894, -9.756], [-3.081, 1.778, -9.746], [-6.153, 1.777, -9.676], [-6.158, -3.558, -7.935], [-1.542, -0.882, -7.874], [-4.605, 4.437, -7.876], [-1.538, 4.432, -7.865], [-3.067, 1.776, -7.859], [-4.612, -0.897, -7.865], [-6.152, 1.786, -7.816], [-4.619, -2.675, -7.261], [-1.527, 2.658, -7.248], [-3.072, 5.332, -7.244], [-0.007, 0.011, -7.243], [-3.077, -0.004, -7.237], [-6.152, -0.007, -7.232], [-4.604, 2.667, -7.226], [-4.617, -2.671, -5.355], [-6.152, -0.003, -5.339], [-3.078, -0.001, -5.342], [-4.608, 2.666, -5.335], [-0.003, 0.006, -5.344], [-1.531, 2.661, -5.347], [-3.075, 5.331, -5.346], [-6.152, -3.553, -4.72], [-1.537, 4.439, -4.723], [-4.615, -0.893, -4.724], [-6.153, 1.778, -4.724], [-1.538, -0.886, -4.722], [-3.072, 1.775, -4.721], [-4.613, 4.442, -4.723], [-6.153, -3.553, -2.831], [-1.538, 4.441, -2.831], [-4.615, -0.888, -2.831], [-6.153, 1.776, -2.831], [-1.538, -0.888, -2.831], [-3.077, 1.776, -2.831], [-4.615, 4.441, -2.831], [-1.538, 0.888, -2.204], [-3.077, 3.553, -2.204], [-6.153, -1.776, -2.204], [-1.538, 6.217, -2.204], [-3.077, -1.776, -2.204], [-4.615, 0.888, -2.204], [-6.153, 3.553, -2.204], [-1.538, 0.888, -0.317], [-3.077, 3.553, -0.317], [-6.153, -1.776, -0.317], [-1.538, 6.217, -0.317], [-3.077, -1.776, -0.317], [-4.615, 0.888, -0.317], [-6.153, 3.553, -0.317], [-4.615, -2.664, 0.314], [-6.153, 0.0, 0.314], [-3.077, 0.0, 0.314], [-4.615, 2.664, 0.314], [0.0, 0.0, 0.314], [-1.538, 2.664, 0.314], [-3.077, 5.329, 0.314], [-4.615, -2.664, 2.206], [-6.153, 0.0, 2.206], [-3.077, 0.0, 2.206], [-4.615, 2.664, 2.206], [0.0, 0.0, 2.206], [-1.538, 2.664, 2.206], [-3.077, 5.329, 2.206], [-1.538, 0.888, 2.831], [-3.077, 3.553, 2.831], [-6.153, -1.776, 2.831], [-1.538, 6.217, 2.831], [-3.077, -1.776, 2.831], [-4.615, 0.888, 2.831], [-6.153, 3.553, 2.831], [-1.528, 0.884, 4.719], [-3.078, 3.558, 4.73], [-6.16, -1.772, 4.731], [-1.542, 6.216, 4.717], [-3.083, -1.77, 4.726], [-4.61, 0.882, 4.716], [-6.148, 3.554, 4.725], [-6.146, -3.549, 5.346], [-1.544, 4.451, 5.363], [-4.624, -0.889, 5.362], [-6.15, 1.765, 5.326], [-1.54, -0.894, 5.347], [-3.066, 1.77, 5.327], [-4.617, 4.457, 5.354], [-3.059, 1.766, 7.194], [-6.142, 1.76, 7.198], [-6.146, -3.548, 7.238], [-1.539, -0.895, 7.245], [-4.622, 4.465, 7.258], [-4.63, -0.891, 7.276], [-1.548, 4.458, 7.276], [-4.596, 2.66, 7.778], [-7.668, 2.653, 7.811], [-1.541, 2.667, 7.852], [-3.08, -0.0, 7.865], [-6.159, 0.014, 7.916], [-4.632, -2.663, 7.927], [-3.09, 5.338, 7.928], [-4.578, 2.664, 9.597], [-7.647, 2.641, 9.669], [-1.553, 2.677, 9.722], [-3.084, -0.0, 9.743], [-6.161, 0.036, 9.891], [-4.666, -2.671, 9.923], [-3.109, 5.342, 9.944], [-6.074, 1.876, 10.341], [-6.26, -3.622, 10.358], [-3.098, 1.792, 10.375], [-1.517, -0.786, 10.382], [-4.672, 4.337, 10.424], [-1.544, 4.403, 10.48], [-4.6, -0.841, 10.506], [-1.031, 0.604, 12.321], [-5.289, 3.065, 12.4], [-3.134, 1.791, 12.639], [-1.885, 4.044, 12.746], [-4.304, -0.476, 12.771], [-6.287, -0.887, 14.533], [-1.235, 6.706, 14.948], [-2.359, 1.289, 15.2], [-4.92, -2.845, 15.216], [-1.833, 3.441, 16.042], [-4.249, 6.062, 15.722], [-5.528, 2.512, 15.802], [-5.339, -0.365, 16.77], [-3.0, 0.032, 17.331], [-6.861, 1.362, 17.499], [-6.069, -2.581, 17.475], [-0.704, 0.489, 17.91], [-5.598, 4.748, 18.684], [-3.454, 2.038, 18.745], [-2.238, 5.249, 18.768], [-3.422, -1.138, 19.505], [-5.611, 1.549, 19.573], [-6.889, -1.701, 19.625], [-0.723, 0.479, 20.374], [-6.078, 3.624, 20.801], [-2.278, 2.242, 20.945], [-2.991, 6.224, 20.894]]}}, {"contact_face": "(0001)", "contact_strains_percent": [-5.0, -5.0], "area_angstrom2": 57.4, "formula": "C63Rh13Se28Si70", "electron_barrier_eV": 0.96, "hole_barrier_eV": 1.95, "interface_energy_J_per_m2": 1.43, "rough_electron_barrier_at_the_opposite_face_eV": 1.69, "k_mesh": [4, 4, 1], "largest_force_eV_per_angstrom": 0.072, "relaxation_settled": true, "thickest_mixed_layer_angstrom": 0.0, "contact_atoms": 41, "contact_atoms_over_3.6_angstrom_from_the_semiconductors": 25, "structure_from_the_learned_potential": {"lattice_angstrom": [[-1.538, -7.993, 0.0], [6.153, -5.329, 0.0], [0.639, -3.079, 38.856]], "species": ["Se", "Se", "Se", "Se", "Se", "Se", "Se", "Rh", "Rh", "Rh", "Se", "Rh", "Si", "Si", "Si", "Si", "Si", "Si", "C", "C", "C", "C", "C", "C", "C", "Si", "Si", "Si", "Si", "Si", "Si", "Si", "C", "C", "C", "C", "C", "C", "C", "Si", "Si", "Si", "Si", "Si", "Si", "Si", "C", "C", "C", "C", "C", "C", "C", "Si", "Si", "Si", "Si", "Si", "Si", "Si", "C", "C", "C", "C", "C", "C", "C", "Si", "Si", "Si", "Si", "Si", "Si", "Si", "C", "C", "C", "C", "C", "C", "C", "Si", "Si", "Si", "Si", "Si", "Si", "Si", "C", "C", "C", "C", "C", "C", "C", "Si", "Si", "Si", "Si", "Si", "Si", "Si", "C", "C", "C", "C", "C", "C", "C", "Si", "Si", "Si", "Si", "Si", "Si", "Si", "C", "C", "C", "C", "C", "C", "C", "Si", "Si", "Si", "Si", "Si", "Si", "Si", "C", "C", "C", "C", "C", "C", "C", "Si", "Si", "Si", "Si", "Si", "Si", "Si", "Si", "Rh", "Se", "Rh", "Se", "Se", "Se", "Rh", "Se", "Se", "Se", "Se", "Se", "Se", "Se", "Se", "Rh", "Rh", "Rh", "Se", "Se", "Se", "Se", "Se", "Se", "Se", "Se", "Rh", "Rh", "Rh"], "cartesian_positions_angstrom": [[-0.645, -6.37, -16.747], [0.568, -3.459, -16.094], [1.372, -8.955, -15.939], [-0.155, -1.308, -15.378], [3.588, -9.345, -15.314], [3.816, -4.28, -15.267], [2.379, -6.13, -15.121], [4.212, -7.408, -13.771], [0.216, -9.216, -13.613], [0.212, -3.818, -13.539], [-1.102, -6.11, -13.432], [4.109, -4.492, -12.623], [-0.002, -1.88, -12.288], [4.307, -9.452, -12.283], [0.478, -7.351, -12.257], [1.898, -10.075, -12.248], [1.832, -4.442, -12.15], [2.838, -6.702, -12.143], [4.582, -4.451, -10.446], [0.036, -7.135, -10.415], [4.598, -9.726, -10.416], [-0.008, -1.783, -10.409], [1.569, -9.802, -10.37], [3.058, -7.087, -10.323], [1.541, -4.435, -10.3], [4.596, -11.559, -9.894], [0.018, -8.91, -9.792], [4.614, -6.189, -9.783], [-0.013, -3.553, -9.767], [3.067, -8.875, -9.732], [3.108, -3.571, -9.721], [1.524, -6.216, -9.698], [4.614, -11.546, -7.94], [0.002, -8.893, -7.89], [4.618, -6.213, -7.88], [-0.009, -3.549, -7.873], [3.076, -8.877, -7.852], [3.081, -3.556, -7.84], [1.528, -6.219, -7.832], [-1.536, -7.987, -7.266], [3.087, -10.663, -7.246], [-0.019, -5.33, -7.247], [1.536, -2.669, -7.237], [4.615, -7.985, -7.236], [1.531, -8.001, -7.227], [3.08, -5.332, -7.225], [3.082, -10.66, -5.346], [1.534, -7.998, -5.337], [-0.008, -5.328, -5.348], [4.614, -7.99, -5.342], [3.077, -5.332, -5.335], [1.535, -2.665, -5.341], [0.002, 0.004, -5.358], [3.078, -3.552, -4.722], [-0.004, -8.882, -4.721], [4.615, -11.547, -4.72], [3.077, -8.883, -4.721], [1.534, -6.217, -4.722], [-0.003, -3.553, -4.72], [4.618, -6.215, -4.721], [3.077, -3.553, -2.831], [0.0, -8.882, -2.831], [4.615, -11.546, -2.831], [3.077, -8.882, -2.831], [1.538, -6.217, -2.831], [0.0, -3.553, -2.831], [4.615, -6.217, -2.831], [1.538, -4.441, -2.204], [0.0, -1.776, -2.204], [4.615, -4.441, -2.204], [1.538, -9.77, -2.204], [0.0, -7.105, -2.204], [4.615, -9.77, -2.204], [3.077, -7.105, -2.204], [1.538, -4.441, -0.317], [0.0, -1.776, -0.317], [4.615, -4.441, -0.317], [1.538, -9.77, -0.317], [0.0, -7.105, -0.317], [4.615, -9.77, -0.317], [3.077, -7.105, -0.317], [3.077, -10.658, 0.314], [1.538, -7.993, 0.314], [0.0, -5.329, 0.314], [4.615, -7.993, 0.314], [3.077, -5.329, 0.314], [1.538, -2.664, 0.314], [0.0, 0.0, 0.314], [3.077, -10.658, 2.206], [1.538, -7.993, 2.206], [0.0, -5.329, 2.206], [4.615, -7.993, 2.206], [3.077, -5.329, 2.206], [1.538, -2.664, 2.206], [0.0, 0.0, 2.206], [1.538, -4.441, 2.831], [0.0, -1.776, 2.831], [4.615, -4.441, 2.831], [1.538, -9.77, 2.831], [0.0, -7.105, 2.831], [4.615, -9.77, 2.831], [3.077, -7.105, 2.831], [1.538, -4.44, 4.722], [0.003, -1.779, 4.722], [4.614, -4.44, 4.722], [1.538, -9.764, 4.72], [-0.005, -7.104, 4.723], [4.614, -9.77, 4.725], [3.077, -7.104, 4.723], [3.076, -3.546, 5.34], [-0.001, -8.88, 5.346], [4.609, -11.547, 5.351], [3.078, -8.879, 5.347], [1.534, -6.218, 5.344], [-0.0, -3.555, 5.348], [4.62, -6.219, 5.344], [4.626, -6.221, 7.236], [3.076, -3.537, 7.227], [0.002, -8.881, 7.243], [1.531, -6.219, 7.238], [4.602, -11.55, 7.25], [3.083, -8.874, 7.245], [0.001, -3.56, 7.247], [3.084, -5.318, 7.828], [-0.016, -5.338, 7.865], [-1.534, -7.998, 7.879], [1.541, -7.997, 7.861], [1.537, -2.663, 7.864], [4.626, -7.992, 7.876], [3.069, -10.644, 7.873], [3.088, -5.307, 9.68], [-1.522, -8.004, 9.794], [-0.038, -5.355, 9.779], [1.543, -7.998, 9.772], [1.529, -2.658, 9.772], [4.643, -7.997, 9.792], [3.056, -10.622, 9.787], [1.556, -6.207, 10.308], [0.028, -3.587, 10.388], [4.547, -11.568, 10.403], [4.595, -6.197, 10.416], [0.024, -8.886, 10.427], [3.092, -8.831, 10.413], [3.064, -3.557, 10.406], [1.92, -5.874, 12.536], [4.357, -6.022, 12.675], [3.888, -11.791, 12.687], [2.92, -3.572, 12.672], [3.462, -8.358, 12.732], [0.414, -3.991, 12.708], [0.178, -9.143, 12.801], [1.578, -7.475, 14.2], [3.056, -5.684, 14.891], [-0.095, -6.338, 15.647], [2.804, -10.879, 15.785], [5.06, -8.186, 15.851], [1.882, -8.869, 16.441], [1.033, -3.476, 16.387], [-1.443, -8.056, 16.506], [3.073, -5.869, 17.405], [4.634, -4.112, 17.949], [0.766, -5.417, 17.927], [3.802, -8.092, 17.963], [4.606, -10.312, 18.452], [-0.387, -2.01, 19.28], [0.474, -7.518, 19.266], [2.981, -2.785, 19.276], [4.965, -5.312, 20.117], [2.625, -7.85, 20.157], [1.57, -4.488, 20.085], [4.608, -10.328, 20.908], [-0.028, -3.186, 21.41], [2.298, -9.951, 21.454], [-0.736, -7.218, 21.387]]}, "structure_relaxed_in_r2scan": {"lattice_angstrom": [[-1.538, -7.993, 0.0], [6.153, -5.329, 0.0], [0.662, -3.212, 38.875]], "species": ["Se", "Se", "Se", "Se", "Se", "Se", "Se", "Rh", "Rh", "Rh", "Se", "Rh", "Si", "Si", "Si", "Si", "Si", "Si", "C", "C", "C", "C", "C", "C", "C", "Si", "Si", "Si", "Si", "Si", "Si", "Si", "C", "C", "C", "C", "C", "C", "C", "Si", "Si", "Si", "Si", "Si", "Si", "Si", "C", "C", "C", "C", "C", "C", "C", "Si", "Si", "Si", "Si", "Si", "Si", "Si", "C", "C", "C", "C", "C", "C", "C", "Si", "Si", "Si", "Si", "Si", "Si", "Si", "C", "C", "C", "C", "C", "C", "C", "Si", "Si", "Si", "Si", "Si", "Si", "Si", "C", "C", "C", "C", "C", "C", "C", "Si", "Si", "Si", "Si", "Si", "Si", "Si", "C", "C", "C", "C", "C", "C", "C", "Si", "Si", "Si", "Si", "Si", "Si", "Si", "C", "C", "C", "C", "C", "C", "C", "Si", "Si", "Si", "Si", "Si", "Si", "Si", "C", "C", "C", "C", "C", "C", "C", "Si", "Si", "Si", "Si", "Si", "Si", "Si", "Si", "Rh", "Se", "Rh", "Se", "Se", "Se", "Rh", "Se", "Se", "Se", "Se", "Se", "Se", "Se", "Se", "Rh", "Rh", "Rh", "Se", "Se", "Se", "Se", "Se", "Se", "Se", "Se", "Rh", "Rh", "Rh"], "cartesian_positions_angstrom": [[-0.641, -6.24, -16.731], [0.558, -3.302, -16.114], [1.395, -8.853, -15.96], [-0.127, -1.144, -15.36], [3.603, -9.264, -15.344], [3.848, -4.182, -15.581], [2.452, -6.018, -15.153], [4.262, -7.354, -13.758], [0.264, -9.17, -13.598], [0.23, -3.853, -13.613], [-1.207, -6.153, -13.401], [4.077, -4.529, -12.589], [0.048, -1.889, -12.299], [4.339, -9.443, -12.29], [0.44, -7.316, -12.253], [1.891, -10.071, -12.223], [1.8, -4.438, -12.126], [2.88, -6.704, -12.127], [4.573, -4.472, -10.44], [0.037, -7.144, -10.407], [4.602, -9.734, -10.422], [-0.0, -1.798, -10.415], [1.567, -9.821, -10.35], [3.055, -7.104, -10.314], [1.537, -4.455, -10.29], [4.596, -11.567, -9.896], [0.017, -8.921, -9.783], [4.618, -6.215, -9.784], [-0.013, -3.561, -9.762], [3.068, -8.891, -9.73], [3.103, -3.585, -9.713], [1.524, -6.232, -9.685], [4.61, -11.554, -7.938], [-0.0, -8.9, -7.883], [4.619, -6.224, -7.878], [-0.009, -3.557, -7.87], [3.076, -8.886, -7.851], [3.079, -3.568, -7.835], [1.528, -6.229, -7.825], [-1.537, -7.995, -7.266], [3.085, -10.671, -7.246], [-0.019, -5.337, -7.249], [1.534, -2.676, -7.237], [4.615, -7.994, -7.236], [1.531, -8.011, -7.227], [3.082, -5.342, -7.225], [3.082, -10.664, -5.346], [1.534, -8.004, -5.337], [-0.009, -5.333, -5.348], [4.614, -7.994, -5.34], [3.076, -5.338, -5.334], [1.534, -2.67, -5.341], [0.001, -0.0, -5.357], [3.077, -3.557, -4.723], [-0.005, -8.887, -4.722], [4.614, -11.551, -4.721], [3.078, -8.887, -4.722], [1.534, -6.223, -4.723], [-0.003, -3.557, -4.721], [4.617, -6.219, -4.722], [3.077, -3.553, -2.831], [0.0, -8.882, -2.831], [4.615, -11.546, -2.831], [3.077, -8.882, -2.831], [1.538, -6.217, -2.831], [0.0, -3.553, -2.831], [4.615, -6.217, -2.831], [1.538, -4.441, -2.204], [0.0, -1.776, -2.204], [4.615, -4.441, -2.204], [1.538, -9.77, -2.204], [0.0, -7.105, -2.204], [4.615, -9.77, -2.204], [3.077, -7.105, -2.204], [1.538, -4.441, -0.317], [0.0, -1.776, -0.317], [4.615, -4.441, -0.317], [1.538, -9.77, -0.317], [0.0, -7.105, -0.317], [4.615, -9.77, -0.317], [3.077, -7.105, -0.317], [3.077, -10.658, 0.314], [1.538, -7.993, 0.314], [0.0, -5.329, 0.314], [4.615, -7.993, 0.314], [3.077, -5.329, 0.314], [1.538, -2.664, 0.314], [0.0, 0.0, 0.314], [3.077, -10.658, 2.206], [1.538, -7.993, 2.206], [0.0, -5.329, 2.206], [4.615, -7.993, 2.206], [3.077, -5.329, 2.206], [1.538, -2.664, 2.206], [0.0, 0.0, 2.206], [1.538, -4.441, 2.831], [0.0, -1.776, 2.831], [4.615, -4.441, 2.831], [1.538, -9.77, 2.831], [0.0, -7.105, 2.831], [4.615, -9.77, 2.831], [3.077, -7.105, 2.831], [1.537, -4.438, 4.722], [0.001, -1.776, 4.722], [4.612, -4.44, 4.722], [1.538, -9.762, 4.72], [-0.006, -7.102, 4.722], [4.613, -9.769, 4.725], [3.075, -7.101, 4.723], [3.075, -3.544, 5.341], [-0.002, -8.878, 5.345], [4.608, -11.545, 5.35], [3.078, -8.875, 5.347], [1.532, -6.215, 5.344], [-0.001, -3.553, 5.347], [4.618, -6.217, 5.346], [4.621, -6.217, 7.237], [3.073, -3.536, 7.226], [-0.001, -8.876, 7.238], [1.528, -6.215, 7.234], [4.599, -11.546, 7.248], [3.081, -8.87, 7.241], [-0.001, -3.556, 7.242], [3.078, -5.316, 7.833], [-0.02, -5.335, 7.868], [-1.537, -7.995, 7.881], [1.539, -7.993, 7.864], [1.533, -2.659, 7.864], [4.624, -7.99, 7.879], [3.064, -10.639, 7.874], [3.075, -5.306, 9.685], [-1.53, -8.001, 9.797], [-0.044, -5.349, 9.782], [1.542, -7.994, 9.772], [1.526, -2.655, 9.764], [4.639, -7.991, 9.794], [3.05, -10.62, 9.788], [1.547, -6.203, 10.32], [0.025, -3.58, 10.384], [4.541, -11.563, 10.395], [4.58, -6.192, 10.425], [0.021, -8.886, 10.418], [3.089, -8.831, 10.414], [3.054, -3.556, 10.409], [1.862, -5.87, 12.557], [4.353, -6.022, 12.688], [3.869, -11.792, 12.694], [2.919, -3.595, 12.678], [3.488, -8.389, 12.744], [0.408, -3.964, 12.726], [0.181, -9.156, 12.78], [1.61, -7.491, 14.214], [3.085, -5.708, 14.924], [-0.08, -6.376, 15.652], [2.818, -10.903, 15.777], [5.04, -8.229, 15.867], [1.898, -8.888, 16.456], [1.023, -3.522, 16.344], [-1.394, -8.093, 16.572], [3.1, -5.88, 17.379], [4.665, -4.106, 17.948], [0.787, -5.43, 17.913], [3.818, -8.107, 17.965], [4.631, -10.32, 18.472], [-0.383, -2.024, 19.295], [0.495, -7.527, 19.249], [2.987, -2.791, 19.262], [4.985, -5.306, 20.118], [2.642, -7.879, 20.17], [1.573, -4.484, 20.092], [4.63, -10.337, 20.92], [-0.042, -3.176, 21.455], [2.309, -9.993, 21.456], [-0.699, -7.211, 21.372]]}}], "notes_on_the_results": {"notes": ["the search could add or remove atoms at the chemical potentials given, as if from a reservoir, and the interface energy includes what that gained; had the two crystals been their only source, with pure elements left over, the same cells would give 1.84 J/m², or less if those elements reacted in turn"]}, "run_times": ["structure search with the learned potential PET-MAD, 4 runs (161 to 174 atoms): 756 to 994 s each on 16 vCPUs (AMD EPYC).", "r²SCAN relaxation in our DFT code, 2 runs (172 to 174 atoms): 432 to 665 s each on 16 vCPUs (AMD EPYC, Intel Xeon).", "r²SCAN single point in our DFT code (172 atoms): 1,006 s on 16 vCPUs (Intel Xeon).", "r²SCAN single point in our DFT code (174 atoms): 238 s on 16 vCPUs (Intel Xeon).", "structure search with the learned potential PET-MAD (172 atoms): 825 s on 16 vCPUs (Intel Xeon).", "r²SCAN relaxation of a contact's cell in our DFT code (172 atoms): 265 s on 16 vCPUs (Intel Xeon).", "r²SCAN single point of a contact's cell in our DFT code (172 atoms): 135 s on 16 vCPUs (Intel Xeon).", "r²SCAN single point of the bulk semiconductor in our DFT code (12 atoms): 5 s on 16 vCPUs (AMD EPYC).", "r²SCAN single points of the bulk references in our DFT code, 5 runs (1 to 12 atoms): 4 to 18 s each on 8 vCPUs (AMD EPYC, Intel Xeon).", "r²SCAN single points of the bulk references in our DFT code (2 atoms): 4 s on 16 vCPUs (AMD EPYC)."]}